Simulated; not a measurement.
{"formula": "ZnO", "crystal": "ZnO", "space_group": "P6_3mc", "property": "how much a point defect lowers the lattice thermal conductivity", "of": {"defect": "As on O's site", "site": "2b (0.3333, 0.6667, 0.3793)", "charge": 0, "unpaired_electrons": 1, "guest's_distance_from_that_site_in_r²SCAN_Å": 0.06, "masses_amu": {"As": 74.9, "O": 16.0}, "1e20_per_cm3_as_percent_of_the_atoms": 0.12}, "series": ["Defects on O's site in ZnO, at a charge of 0, as scatterers of heat", "As on O's site in ZnO, at each charge, as a scatterer of heat", "As on O's site in different crystals, at a charge of 0, as a scatterer of heat"], "method": {"programs": "VASP 6.6.1 for the forces, phono3py 4.13 for three-phonon scattering and the Boltzmann equation, FourPhonon 1.3 for four-phonon scattering, and our own scripts for the sum over the three lowest branches, isotope scattering (by Tamura's formula), relaxations, force constants and T-matrix", "steps": ["The defect's spin and starting structure were taken from a separate search of ours in VASP, among several structures. By that search's energies in r²SCAN, set against HSE06's band edges, this is its stable charge for Fermi levels from 1.41 to 2 eV above the valence-band top, in a gap of 2.54 eV.", "It was relaxed in r²SCAN in supercells of 72 and 192 sites, and from r²SCAN's structure in HSE06 and in PBEsol in 72, each at that method's own lattice constants, with its spin held. Since one k-point can distort a defect in the small supercell, r²SCAN relaxed it there with 3 symmetric ones, and the force that one alone then leaves was taken out of the other two methods' relaxations. Its distances and stretching constants are given for the large supercell in r²SCAN, and for the small one in the other two. ", "In each of those, force constants were calculated for the guest and its first neighbours, and for any far-moved or spin-bearing atoms and their neighbours, by moves of ±0.02 Å, with symmetry used for equivalent atoms. In r²SCAN's small supercell that was done for the nearest 18 atoms, out to about the second neighbours, and every method takes the outer ones' part from there. HSE06 and PBEsol take the change from the small supercell to the large one from r²SCAN. Further out, to about 9 Å, the change in the force constants comes from the defect's strain and the pure crystal's third-order constants.", "Each phonon's rate of scattering is the T-matrix's, which holds to all orders for one defect in an endless crystal (after Mingo and others, 2010). It's averaged over the defect's orientations, multiplied by the concentration, and added to the phonon's other rates. A rate that is given for a frequency is a weighted mean over the phonons within about 12% of it, each scaled to it as the fourth power (or within about 20% and as the square, for the pure crystal's). So near a sharp resonance it can be far from the rate at that very frequency. Mass and bonds interfere, so their separate parts don't add up to the whole. A resonance here is a frequency at which one scattering channel's phase shift rises through an odd multiple of π/2, where that channel scatters as strongly as it can. It may be sharp or very broad, and is counted only if the shift goes on by at least 0.1π before it falls back. The shifts are found with the crystal's spectrum smoothed over about 0.2% of its highest frequency, so a resonance that needs a sharper feature of that spectrum, such as a flat band's edge, isn't counted. In 200 tests on coarser grids of frequencies and wavevectors, 96% gave the same result within 3%. In the others the lowest resonance moved by up to 60%, or was found on only one grid.", "The pure crystal was relaxed in each method, at 0 K and with no thermal expansion. HSE06's was relaxed in r²SCAN with the hybrid's change in the forces and stress added, as found in a supercell of 72 atoms.", "Its harmonic force constants come from moving each atom by ±0.02 Å, in r²SCAN in a supercell of 192 atoms. HSE06's and PBEsol's are those, plus the method's own difference from r²SCAN in 72 atoms. Each supercell has one k-point, away from Γ, and a cutoff of 420 eV. The dipoles' long-range part has VASP's Born charges in PBEsol, and the electronic permittivity in r²SCAN from our DFT code. It's multiplied by 1.09 in HSE06 and 0.88 in PBEsol, as fitted to their distant force constants.", "Its third- and fourth-order constants were fitted to the forces in small, randomly shaken supercells, in r²SCAN and in PBEsol. HSE06 has no fit of its own. It takes r²SCAN's, with the third order multiplied by 0.94, the ratio of the two methods' cubic forces in one shaken supercell.", "The conductivity is the lattice's alone, with three-phonon, four-phonon and natural isotope scattering, and is a mean over directions unless one is named. Relaxation times were summed over a mesh of 10,625 wavevectors, except in the three lowest branches, which our own script summed over 6,000 distinct ones that crowd towards Γ. There the three- and four-phonon rates are interpolated, with the three-phonon ones near Γ calculated on meshes two and four times as fine. For longer waves than were calculated, both are taken to fall as the square of the frequency. What the full solution of the Boltzmann equation adds to the relaxation times' result was taken from a mesh of 2,025 wavevectors, and the tunnelling between branches was added."], "known_error": "This method missed our pass mark against measurements at 300 K. For 11 impurities that give few free carriers, r²SCAN's added thermal resistivity is typically off by a factor of 1.6, either way, where the mark was 1.5. The worst three are off by 2.5 to 3, and the conductivity itself typically by 22%. Of 21 pairs of their samples that differ clearly, 15 are in the right order. A twelfth impurity gave no result. No oxide is in that check. The change in the force constants is cut off beyond the nearest atoms, in every method alike. Against r²SCAN's own forces for a frozen sound wave, on ten dopants, that put the bonds' part of the scattering off by about 10% in the middle of the acoustic band, and by a typical factor of 1.5 (2.7 at worst) at the lowest frequencies tested, either way. Against published calculations of 12 defects, r²SCAN's added resistivity is within 40% for nine. For three shallow dopants it's about two to four times smaller than theirs, which we haven't explained."}, "results": {"r²SCAN": {"mean_conductivity_at_300_K_W_per_m_K": {"pure": 45.6, "1e17 per cm³": 45.5, "1e18 per cm³": 44.6, "1e19 per cm³": 38.4, "1e20 per cm³": 22.6, "1e21 per cm³": 7.83}, "defects_per_cm3_that_lower_it_by": {"a tenth": 5.4e+18, "half": 9.7e+19}, "with_1e20_defects_per_cm3": {"fall_at_300_K_percent": 50, "added_thermal_resistivity_at_300_K_m_K_per_kW": 22, "conductivity_at_300_K_with_part_of_the_scattering_W_per_m_K": {"the change of mass alone": 39.8, "the change of the bonds alone": 24.1}, "other_conductivities_W_per_m_K": {"across c, at 300 K": {"pure": 44.1, "with_defects": 21.3}, "along c, at 300 K": {"pure": 48.6, "with_defects": 25.2}, "at 200 K": {"pure": 77.9, "with_defects": 30.2}, "at 400 K": {"pure": 31.5, "with_defects": 18.0}, "at 600 K": {"pure": 18.9, "with_defects": 12.6}, "with boundaries that limit free paths to 20 nm, at 300 K": {"pure": 11.0, "with_defects": 8.37}, "with boundaries that limit free paths to 100 nm, at 300 K": {"pure": 22.2, "with_defects": 13.5}, "with boundaries that limit free paths to 1000 nm, at 300 K": {"pure": 36.3, "with_defects": 18.3}}, "below_which_half_of_the_heat_is_carried_by_relaxation_times_at_300_K": {"frequency_THz": {"pure": 2.4}, "free_path_nm": {"pure": 98}}, "mean_scattering_rates_of_phonons_at_300_K_per_ns": {"1.5 THz": {"by_the_defects": 50, "by_their_mass_alone": 0.85, "by_their_bonds_alone": 34, "in_the_pure_crystal": 14}, "2 THz": {"by_the_defects": 190, "by_their_mass_alone": 3.4, "by_their_bonds_alone": 130, "in_the_pure_crystal": 22}, "3 THz": {"by_the_defects": 75, "by_their_mass_alone": 15, "by_their_bonds_alone": 70, "in_the_pure_crystal": 72}, "4 THz": {"by_the_defects": 69, "by_their_mass_alone": 8.8, "by_their_bonds_alone": 63, "in_the_pure_crystal": 120}}}, "lowest_resonance": {"frequency_THz": 1.9}, "the_guest's_neighbours": [{"to": "2 Zn"}, {"to": "1 Zn", "stretching_constant_eV_per_Å2": 6.5}, {"to": "1 Zn", "distance_Å": 2.35, "stretching_constant_eV_per_Å2": 5.1}], "O's_neighbours_in_the_pure_crystal": [{"to": "3 Zn", "distance_Å": 1.97, "stretching_constant_eV_per_Å2": 6.0}, {"to": "1 Zn", "distance_Å": 1.98, "stretching_constant_eV_per_Å2": 5.6}], "principal_stiffnesses_against_moving_that_atom_alone_eV_per_Å2": {"As": [10.2, 12.6, 13.6], "O in the pure crystal": [12.5, 13.2, 13.2]}}, "HSE06": {"mean_conductivity_at_300_K_W_per_m_K": {"pure": 51.5, "1e17 per cm³": 51.4, "1e18 per cm³": 50.0, "1e19 per cm³": 41.6, "1e20 per cm³": 23.4, "1e21 per cm³": 7.98}, "defects_per_cm3_that_lower_it_by": {"a tenth": 4e+18, "half": 7.5e+19}, "with_1e20_defects_per_cm3": {"fall_at_300_K_percent": 55, "added_thermal_resistivity_at_300_K_m_K_per_kW": 23, "conductivity_at_300_K_with_part_of_the_scattering_W_per_m_K": {"the change of mass alone": 44.8, "the change of the bonds alone": 24.9}, "other_conductivities_W_per_m_K": {"across c, at 300 K": {"pure": 50.4, "with_defects": 22.1}, "along c, at 300 K": {"pure": 53.7, "with_defects": 25.9}, "at 200 K": {"pure": 88.8, "with_defects": 31.4}, "at 400 K": {"pure": 35.4, "with_defects": 18.6}, "at 600 K": {"pure": 21.1, "with_defects": 13.2}, "with boundaries that limit free paths to 20 nm, at 300 K": {"pure": 11.0, "with_defects": 8.23}, "with boundaries that limit free paths to 100 nm, at 300 K": {"pure": 22.6, "with_defects": 13.2}, "with boundaries that limit free paths to 1000 nm, at 300 K": {"pure": 39.1, "with_defects": 18.1}}, "below_which_half_of_the_heat_is_carried_by_relaxation_times_at_300_K": {"free_path_nm": {"pure": 140}}, "mean_scattering_rates_of_phonons_at_300_K_per_ns": {"1.5 THz": {"by_the_defects": 58, "by_their_mass_alone": 0.72, "by_their_bonds_alone": 42, "in_the_pure_crystal": 11}, "2 THz": {"by_the_defects": 220, "by_their_mass_alone": 2.7, "by_their_bonds_alone": 130, "in_the_pure_crystal": 18}, "3 THz": {"by_the_defects": 83, "by_their_mass_alone": 17, "by_their_bonds_alone": 82, "in_the_pure_crystal": 66}, "4 THz": {"by_the_defects": 77, "by_their_mass_alone": 9.7, "by_their_bonds_alone": 73, "in_the_pure_crystal": 130}}}, "lowest_resonance": {"frequency_THz": 1.9}, "the_guest's_neighbours": [{"to": "1 Zn"}, {"to": "1 Zn", "stretching_constant_eV_per_Å2": 7.0}, {"to": "1 Zn", "stretching_constant_eV_per_Å2": 8.0}, {"to": "1 Zn"}], "O's_neighbours_in_the_pure_crystal": [{"to": "3 Zn", "distance_Å": 1.98, "stretching_constant_eV_per_Å2": 5.6}, {"to": "1 Zn", "distance_Å": 1.99, "stretching_constant_eV_per_Å2": 5.2}], "principal_stiffnesses_against_moving_that_atom_alone_eV_per_Å2": {"As": [9.0, 11.9, 13.5], "O in the pure crystal": [12.5, 13.2, 13.2]}}, "PBEsol": {"mean_conductivity_at_300_K_W_per_m_K": {"pure": 44.0, "1e17 per cm³": 43.8, "1e18 per cm³": 42.8, "1e19 per cm³": 36.6, "1e20 per cm³": 21.6, "1e21 per cm³": 7.67}, "defects_per_cm3_that_lower_it_by": {"a tenth": 4.9e+18, "half": 9.5e+19}, "with_1e20_defects_per_cm3": {"fall_at_300_K_percent": 51, "added_thermal_resistivity_at_300_K_m_K_per_kW": 24, "conductivity_at_300_K_with_part_of_the_scattering_W_per_m_K": {"the change of mass alone": 38.4, "the change of the bonds alone": 23.0}, "other_conductivities_W_per_m_K": {"across c, at 300 K": {"pure": 42.8, "with_defects": 20.5}, "along c, at 300 K": {"pure": 46.3, "with_defects": 23.6}, "at 200 K": {"pure": 75.2, "with_defects": 28.9}, "at 400 K": {"pure": 30.4, "with_defects": 17.1}, "at 600 K": {"pure": 17.9, "with_defects": 11.9}, "with boundaries that limit free paths to 20 nm, at 300 K": {"pure": 10.4, "with_defects": 7.88}, "with boundaries that limit free paths to 100 nm, at 300 K": {"pure": 20.8, "with_defects": 12.8}, "with boundaries that limit free paths to 1000 nm, at 300 K": {"pure": 34.5, "with_defects": 17.3}}, "below_which_half_of_the_heat_is_carried_by_relaxation_times_at_300_K": {"frequency_THz": {"pure": 2.2}, "free_path_nm": {"pure": 110}}, "mean_scattering_rates_of_phonons_at_300_K_per_ns": {"1.5 THz": {"by_the_defects": 80, "by_their_mass_alone": 0.92, "by_their_bonds_alone": 41, "in_the_pure_crystal": 13}, "2 THz": {"by_the_defects": 150, "by_their_mass_alone": 3.8, "by_their_bonds_alone": 150, "in_the_pure_crystal": 22}, "3 THz": {"by_the_defects": 72, "by_their_mass_alone": 13, "by_their_bonds_alone": 68, "in_the_pure_crystal": 77}, "4 THz": {"by_the_defects": 65, "by_their_mass_alone": 7.5, "by_their_bonds_alone": 61, "in_the_pure_crystal": 120}}}, "lowest_resonance": {"frequency_THz": 1.7}, "the_guest's_neighbours": [{"to": "2 Zn"}, {"to": "1 Zn"}, {"to": "1 Zn", "distance_Å": 2.34, "stretching_constant_eV_per_Å2": 5.9}], "O's_neighbours_in_the_pure_crystal": [{"to": "4 Zn", "distance_Å": 1.97, "stretching_constant_eV_per_Å2": 5.6}], "principal_stiffnesses_against_moving_that_atom_alone_eV_per_Å2": {"As": [9.9, 11.9, 12.8], "O in the pure crystal": [12.1, 12.6, 12.6]}}}, "structure": {"host": {"cell_in_Å": {"r²SCAN": {"a": 3.241, "c": 5.22}, "HSE06": {"a": 3.255, "c": 5.244}, "PBEsol": {"a": 3.236, "c": 5.225}}, "sites_in_r²SCAN": [["Zn", "2b", 0.3333, 0.6667, -0.0003], ["O", "2b", 0.3333, 0.6667, 0.3793]], "starting_structure": "a measured one from the Crystallography Open Database"}, "the_guest's_place_in_r²SCAN_as_fractions_of_the_cell": [0.33, 0.664, 0.366], "nearby_atoms_in_r²SCAN_in_Å_from_the_guest_with_x_along_a_and_y_in_the_plane_of_a_and_b": [["As", 0.0, 0.0, 0.0], ["Zn", 0.05, 0.03, -2.31], ["Zn", -0.07, 2.16, 0.81], ["Zn", 1.84, -1.15, 0.82], ["Zn", -1.88, -1.1, 0.89], ["Zn", 0.01, 0.01, 3.23], ["O", -1.65, -0.95, -2.67], ["O", 3.29, -0.03, 0.07], ["O", -3.29, -0.01, 0.07], ["O", 1.63, 2.87, 0.07], ["O", -1.66, -2.86, 0.07], ["O", 1.7, -0.98, -2.71], ["O", 0.0, 1.96, -2.71], ["O", 1.68, -0.97, 2.77], ["O", -1.69, 2.93, 0.05], ["O", 0.0, 1.95, 2.77], ["O", 1.69, -2.94, 0.05], ["O", -1.68, -0.97, 2.82]]}, "notes": {"on all the methods": ["These values are for this defect alone, spread at random, with no clusters or precipitates. The higher concentrations may be far more than the crystal can dissolve.", "Scattering by the defect's spin, or by its hopping between equivalent distortions, is left out.", "Spin–orbit coupling is left out.", "In r²SCAN, the added resistivity at 1e20 per cm³ changes by 4.4% without the finest mesh of wavevectors, by relaxation times, and by 5.7% if the second neighbours' own force constants come from the strain alone.", "The pure crystal's own force constants and scattering rates were calculated once beforehand, in 715 core-hours, which the runs below leave out."], "on PBEsol": ["Its highest filled level lies only 0.28 eV below the lowest empty one of that spin. The force constants are sensitive to that gap, and phonons may also scatter by exciting the electrons, which is left out."]}, "run_times": ["r²SCAN relaxation in VASP, 5 runs (72 to 192 atoms): 1,108 to 4,221 s each on 32 vCPUs (AMD EPYC, Intel Xeon).", "r²SCAN relaxation in VASP (72 atoms): 357 s on 16 vCPUs (AMD EPYC).", "r²SCAN force constants in VASP, 18 runs (72 atoms): 1,042 to 1,713 s each on 16 vCPUs (AMD EPYC, Intel Xeon).", "the change in the force constants, and the supercell's stability, 8 runs: 1 to 2 s each on 4 vCPUs (AMD EPYC, Intel Xeon).", "r²SCAN force constants in VASP, 11 runs (192 atoms): 5,711 to 21,965 s each on 32 vCPUs (AMD EPYC, Intel Xeon).", "the T-matrix, and the Boltzmann equation in phono3py, 3 runs: 166 to 221 s each on 16 vCPUs (AMD EPYC, Intel Xeon).", "the scattering's phase shifts, for any resonances, 3 runs: 61 to 68 s each on 16 vCPUs (AMD EPYC).", "HSE06 relaxation in VASP (72 atoms): 2,078 s on 32 vCPUs (AMD EPYC).", "HSE06 single point, with the orbitals' phases, in VASP (72 atoms): 829 s on 32 vCPUs (AMD EPYC).", "HSE06 force constants in VASP, 11 runs (72 atoms): 2,165 to 4,459 s each on 32 vCPUs (AMD EPYC, Intel Xeon).", "PBEsol relaxation in VASP (72 atoms): 381 s on 16 vCPUs (AMD EPYC).", "PBEsol force constants in VASP, 3 runs (72 atoms): 1,656 to 2,736 s each on 16 vCPUs (AMD EPYC, Intel Xeon)."]}